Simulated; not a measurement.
{"material": "A free film of α (corundum, R-3c) Al2O3 with (11-20) faces, 6 layers of cations thick, at its crystal's own lattice, with 1 × (O replaced by 2 Cl) on each face of the cell", "series": ["A free film of α (corundum, R-3c) Al2O3 with (11-20) faces, 6 layers of cations thick, at its crystal's own lattice, with both faces ended alike. What changes is the ending."], "method": "Plane-wave PAW DFT in VASP 6.6.1, with static nuclei and a 600 eV cutoff, on a neutral periodic film of Al24O34Cl4 with 14 Å of vacuum and a dipole correction. It was cut from the crystal's r²SCAN+rVV10 structure (indexed on a cell of 4.750, 4.750 and 12.963 Å at 90.0°, 90.0° and 120.0°), with a face of 5.118 × 6.982 Å at 84.2°. Energies are on a 2×2 k-mesh that is shifted off Γ. Levels are on a 4×2 one with Γ, which can miss a band's edge, and so are HSE06's energies, as differences from r²SCAN+rVV10's. One-shot HSE06 is HSE06's energy and levels on r²SCAN+rVV10's orbitals, without self-consistency. There is no vibrational energy, substrate or electrode. The learned potential PET-MAD, with an electrostatic term of ours, relaxed 462 arrangements of a face on 1 cut of the crystal, with the inside held, and then 48 whole films. With its steps, r²SCAN+rVV10 relaxed 3 structures, and this is the lowest that keeps the phase. The others ended +0.01 and +0.01 eV from it. No larger cell was searched, and no other phase unless the film fell into it. Every atom was free, with no symmetry. The other functionals' values are single points on that structure and on its crystal's. By our own marks, a film keeps its phase if at most a twentieth of its middle layers' bonds break, as few are new, and as vectors they lie within 0.35 Å of the crystal's on average. A bond that moves by over 1.2 Å counts as broken.", "known_errors": ["We have no measured energy for this sort of ending.", "The crystals' ionisation energies in HSE06, one-shot or self-consistent, against 9 from photoemission on oxides and GaN: 7% off on average (our mark is 10%), and 3 are too large in size; the changes between them are 71% off (mark 50%), and 24 of 27 go the right way. This missed our marks.", "A search with twice the effort, from another seed, found a lower form, by over 0.02 J/m², in 3 of 34 films with an ending or moved ions that keep their phase. The largest gain was 0.09 J/m², or 8% of their mean surface energy.", "The records give the forms so found, but a film with no such start may have missed as much.", "In PBEsol, Quantum ESPRESSO's energies for each area differ from VASP's by 1.1% on average, in 82 of our bare films.", "On average over the 27 of our bare Al2O3 films that had both, one-shot HSE06 differs from self-consistent HSE06 by 0.2% in the energy for each area, +0.06 eV (+0.8%) in the ionisation energy and -0.01 eV (-0.2%) in the gap."], "thickness_at_the_crystal's_density_nm": 1.42, "r²SCAN+rVV10_phase": "Of the 72 bonds that its middle has as cut, it has broken 0, and it has made 0 new. As vectors they lie 0.04 Å from the crystal's. The coordination there is 5.8. So it keeps its phase.", "energies": {"about": "The film's energy over that of its crystal and the gases, for the area of its two faces, so it's their mean. The cell takes up 4 HCl and gives off 2 H2O, as free molecules at 0 K.", "surface_energy_J_per_m2": {"r²SCAN+rVV10": 1.788, "r²SCAN": 1.639, "PBEsol": 1.518, "LDA": 1.665, "one-shot HSE06": 1.5, "spread_as_percent_of_the_main_value": 16}, "the_compound's_usual_phase": "α (corundum, R-3c)", "the_film's_energy_over_that_phase's_crystal_and_the_gases_meV_per_cation": {"r²SCAN+rVV10": 330.6, "r²SCAN": 303.1, "PBEsol": 280.7, "LDA": 307.8, "one-shot HSE06": 277.4}, "coverage": "2.81 × (O replaced by 2 Cl) per nm²", "energy_of_the_change_from_the_bare_film_eV": {"for": "each (O replaced by 2 Cl)", "r²SCAN+rVV10": -1.653, "r²SCAN": -1.443, "PBEsol": -1.414, "LDA": -1.641, "one-shot HSE06": -1.39, "methods_agree_on_the_sign": "yes"}}, "r²SCAN+rVV10_stress": {"about": "The film's stress beyond its crystal's, as the mean of its two faces. It's positive where a face would shrink, and x is along the cell's first axis.", "surface_stress_N_per_m": {"xx": -1.34, "yy": 0.61, "xy": -1.86}}, "levels_eV": {"the_top's_vacuum_over_the_bottom's": {"r²SCAN+rVV10": 0.0, "r²SCAN": 0.0, "PBEsol": 0.0, "LDA": 0.0}, "about_the_edges": "Against the vacuum beside each face. The film's own edges are its last filled and first empty levels, wherever in the film they lie. The crystal's edges are those of the bulk, placed by the mean potential at the middle layers' cations, so they leave out surface states and confinement.", "the_film's_own_edges": {"r²SCAN+rVV10": {"top": {"ionisation_energy": 7.54, "electron_affinity": 2.07}, "bottom": {"ionisation_energy": 7.54, "electron_affinity": 2.07}, "gap": 5.47}, "one-shot HSE06": {"top": {"ionisation_energy": 8.38, "electron_affinity": 1.94}, "bottom": {"ionisation_energy": 8.39, "electron_affinity": 1.95}, "gap": 6.44}}, "the_crystal's_edges": {"r²SCAN+rVV10": {"top": {"ionisation_energy": 8.34, "electron_affinity": 1.15}, "bottom": {"ionisation_energy": 8.34, "electron_affinity": 1.15}, "gap": 7.19}, "one-shot HSE06": {"top": {"ionisation_energy": 9.15, "electron_affinity": 1.01}, "bottom": {"ionisation_energy": 9.15, "electron_affinity": 1.02}, "gap": 8.14}}, "change_in_the_crystal's_ionisation_energy_from_the_bare_film_as_the_faces'_mean": {"r²SCAN+rVV10": -0.49, "one-shot HSE06": -0.49, "methods_agree_on_the_sign": "yes"}}, "r²SCAN+rVV10_structure": {"about": "Coordinations are Hoppe's effective ones, with their weighted bond lengths. An anion's charge is Bader's, with its hydrogens'. A face's anions are those down to 1.2 Å under its outer layer of cations.", "space_group_within_0.05_A": "Pc", "its_cut_leaves_two_like_faces": true, "the_crystal": {"coordination": 5.8, "bond_A": 1.899, "bader_charge_e": 2.52, "anions": ["6 O on 4 cations at 1.91 Å, -1.68 e"]}, "layers_of_cations_from_the_top": {"coordination": [4.7, 5.5, 5.8, 5.8, 5.5, 4.7], "bond_A": [1.915, 1.889, 1.9, 1.9, 1.889, 1.915], "bader_charge_e": [2.49, 2.52, 2.52, 2.52, 2.52, 2.49]}, "spacings_between_them_A": [2.498, 2.379, 2.375, 2.379, 2.498], "their_changes_from_the_crystal's_percent": [5.2, 0.2, 0.0, 0.2, 5.2], "each_face's_anions_and_any_foreign_ones_inside": {"top": ["2 Cl on 2 cations at 2.34 Å, -0.82 e", "3 O on 3 cations at 1.82 Å, -1.66 e", "2 O on 4 cations at 1.97 Å, -1.68 e"], "bottom": ["2 Cl on 2 cations at 2.34 Å, -0.82 e", "3 O on 3 cations at 1.82 Å, -1.66 e", "2 O on 4 cations at 1.97 Å, -1.68 e"]}, "cell_A": [[5.118, 0.0, 0.0], [0.71, 6.946, 0.0], [0.0, 0.0, 30.2]], "fractional_positions": {"Cl": "0.9068 0.3127 0.7679; 0.9371 0.8270 0.7520; 0.4373 0.8267 0.2480; 0.4070 0.3124 0.2321", "O": "0.5265 0.1154 0.7188; 0.3348 0.4630 0.7179; 0.7540 0.6097 0.6823; 0.3071 0.8525 0.6769; 0.9852 0.2507 0.6715; 0.5120 0.2800 0.6445; 0.8218 0.9112 0.6433; 0.1482 0.5921 0.6368; 0.1572 0.0949 0.5964; 0.8543 0.4008 0.5931; 0.5018 0.7457 0.5885; 0.9989 0.7557 0.5695; 0.6538 0.0955 0.5635; 0.3469 0.4003 0.5620; 0.3474 0.9014 0.5159; 0.6539 0.5964 0.5154; 0.0018 0.2457 0.5093; 0.5018 0.2457 0.4907; 0.1539 0.5964 0.4846; 0.8474 0.9014 0.4841; 0.8470 0.4002 0.4380; 0.1539 0.0954 0.4365; 0.4989 0.7555 0.4305; 0.0019 0.7456 0.4115; 0.3544 0.4007 0.4069; 0.6573 0.0948 0.4036; 0.6484 0.5919 0.3632; 0.3220 0.9110 0.3567; 0.0121 0.2797 0.3555; 0.4854 0.2504 0.3285; 0.8073 0.8523 0.3231; 0.2542 0.6095 0.3177; 0.8350 0.4627 0.2821; 0.0267 0.1151 0.2812", "Al": "0.2076 0.2328 0.7174; 0.6548 0.3591 0.6964; 0.1275 0.6523 0.6952; 0.6290 0.8858 0.6942; 0.2057 0.8472 0.6186; 0.7949 0.1542 0.6184; 0.7990 0.6451 0.6180; 0.2112 0.3475 0.6173; 0.2977 0.1463 0.5397; 0.2953 0.6465 0.5394; 0.7044 0.8518 0.5392; 0.7044 0.3497 0.5390; 0.2044 0.3496 0.4610; 0.2044 0.8517 0.4608; 0.7954 0.6464 0.4606; 0.7978 0.1463 0.4603; 0.7113 0.3473 0.3827; 0.2991 0.6450 0.3820; 0.2950 0.1539 0.3816; 0.7058 0.8470 0.3814; 0.1292 0.8855 0.3058; 0.6277 0.6521 0.3048; 0.1550 0.3588 0.3036; 0.7078 0.2325 0.2826"}}, "run_times": ["a search of the faces with the learned potential PET-MAD, 5 runs (60 to 62 atoms): 154 to 241 s each on 16 vCPUs (AMD EPYC, Intel Xeon).", "relaxations with the learned potential PET-MAD, 2 runs (60 to 62 atoms): 22 to 32 s each on 8 vCPUs (AMD EPYC, Intel Xeon).", "a film's PBEsol single point in Quantum ESPRESSO (60 atoms): 687 s on 16 vCPUs (AMD EPYC).", "a crystal's PBEsol single point in Quantum ESPRESSO (10 atoms): 27 s on 8 vCPUs (Intel Xeon)."]}